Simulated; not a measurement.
{"material": "amorphous Sn₇₇Mg₁₆Zn₇ oxide", "family": "amorphous oxide semiconductors", "design": {"base": "Sn", "second": "Mg", "second_percent": 16, "third": "Zn", "third_percent": 7, "fourth": null, "fourth_percent": 0}, "nominal_atomic_percent": {"Mg": 5.78, "O": 63.9, "Sn": 27.8, "Zn": 2.53}, "method": "One cell of this glass, which learned potentials quenched from the melt and DFT then relaxed. One cell's values scatter about the glass's. Springs kept the hot anions from pairing. So fast a quench leaves more disorder than a real glass has, and the composition may really crystallise or unmix. VASP then calculated the cells in r²SCAN+rVV10 at one k-point, without spin. A cell counts as relaxed if no force is over 0.15 eV/Å. A learned potential proposes how the ions follow a strain or a field, and directions in which it slides are pinned. That can leave one cell's modulus a fifth too high. The moduli are Voigt's averages, an upper bound. Neighbours are counted within 1.32 times the cation's usual distance to its three nearest anions, and their means are over the cations. The mean bond length averages each kind of bond's median. The formation energy is from the elements' crystals and molecules, whose runs had their own cutoff and k-meshes, with no correction. The electrons' responses are plain r²SCAN's. ε∞ is from our DFT code, by perturbation theory on a 3×3×3 mesh, with the cells as VASP had relaxed them. The ions' part of κ is VASP's, with Born charges from a finite field at one k-point. The spectrum is VASP's, of independent electrons on a 3×3×3 mesh, with the empty bands raised by HSE06's shift. Tauc's line is fitted where α is 30,000 to 200,000 per cm, and no gap is given where it ends well below the cells' lowest transitions. The index is at 633 nm, from our DFT code's ε∞, with that spectrum's dispersion.", "check_against_measurements": {"summary": "Against measurements on dense films and bulk glasses of oxides and oxynitrides, this method's mean error, and its root-mean-square error in a change, were: density 1% low and 5% (45 cases); Young's modulus 18% low and 21% (29 cases); index 1% high and 3% (34 cases); dielectric constant κ 3% low and 37% (76 cases); Tauc gap 13% low and 23% (31 cases, and 1 with no value). Over amorphous materials of all sorts, they were 1% high and 2% for 50 bond lengths, and 1% high and 13% for 53 coordination numbers. No formation energy or thermal conductivity was compared. Those cases had ε∞ from VASP's finite field at one k-point, so the index and κ with our DFT code's ε∞ haven't been compared with measurements.", "properties": {"density": {"bar": "met", "least_change_taken_as_resolved": "12%"}, "Young's modulus": {"bar": "missed, with an error in a change of 21% (23% among films), against a bar of 11% and 64% for predicting no change", "least_change_taken_as_resolved": "26%"}, "refractive index": {"bar": "missed, with an error in a change of 4.1% among films, against a bar of 3.5% and 19% for predicting no change", "least_change_taken_as_resolved": "7%"}, "dielectric constant κ": {"bar": "missed, with an error in a change of 37% (45% among films), against a bar of 15% and 90% for predicting no change", "least_change_taken_as_resolved": "57%"}, "mean bond length": {"bar": "missed, with an error in a change of 2.7% among films, against a bar of 2% and 22% for predicting no change", "least_change_taken_as_resolved": "4%"}, "mean coordination number": {"bar": "missed, with an error in a change of 13% (15% among films), against a bar of 10% and 69% for predicting no change", "least_change_taken_as_resolved": "17%"}}}, "atoms_in_the_cell": {"Mg": 5, "O": 64, "Sn": 28, "Zn": 3}, "density_g_per_cm3": 6.272, "youngs_modulus_gpa": 119.245, "mean_coordination": 5.694, "mean_bond_length_angstrom": 2.065, "formation_energy_ev_per_atom": -1.859, "static_dielectric_constant": 16.205, "refractive_index": 2.107, "bulk_modulus_gpa": 122.484, "shear_modulus_gpa": 44.57, "electronic_dielectric_constant": 4.22, "hse06_gap_between_levels_at_gamma_ev": 2.264, "failures": [], "structure_from_the_learned_potential": {"cubic_cell_side_angstrom": 10.743, "positions_angstrom": {"Mg": [[1.797, 9.716, 4.74], [7.691, 8.632, 9.546], [2.779, 8.024, 2.042], [7.485, 6.046, 4.935], [4.515, 0.188, 10.328]], "O": [[4.621, 3.823, 9.894], [5.844, 5.184, 4.379], [3.685, 4.082, 2.081], [8.12, 4.655, 6.281], [9.25, 5.048, 0.725], [5.198, 1.039, 8.675], [3.004, 10.638, 6.174], [1.224, 10.23, 0.505], [8.866, 6.572, 3.699], [10.075, 7.409, 1.289], [3.197, 4.834, 5.225], [1.67, 1.927, 7.56], [8.324, 1.526, 4.352], [3.45, 6.511, 2.99], [9.139, 3.842, 3.574], [9.514, 6.912, 6.58], [3.009, 9.856, 9.046], [6.285, 2.722, 6.764], [0.797, 4.9, 1.958], [6.543, 1.542, 1.806], [9.808, 7.003, 9.279], [7.181, 4.381, 9.218], [0.155, 0.987, 2.649], [0.049, 9.079, 3.341], [4.055, 0.905, 1.446], [4.368, 7.114, 8.855], [5.612, 9.375, 7.404], [3.131, 1.305, 3.845], [8.592, 9.253, 7.904], [0.971, 4.878, 7.083], [3.985, 8.836, 0.631], [6.781, 7.668, 5.739], [7.524, 7.702, 0.473], [2.992, 1.633, 10.009], [1.571, 2.443, 1.352], [1.532, 4.433, 9.971], [6.961, 6.914, 8.514], [0.257, 10.188, 8.221], [0.546, 0.469, 5.225], [3.844, 2.399, 6.194], [1.666, 7.569, 8.242], [5.069, 6.357, 0.551], [9.77, 4.434, 9.06], [5.772, 9.733, 2.88], [5.843, 0.122, 5.209], [9.762, 2.361, 7.239], [8.952, 2.378, 1.315], [5.784, 2.65, 3.979], [6.444, 7.105, 2.715], [1.789, 7.165, 0.453], [10.683, 1.765, 9.587], [7.879, 1.674, 9.648], [9.174, 10.101, 10.355], [2.546, 9.617, 2.999], [1.207, 3.262, 4.153], [7.915, 0.677, 6.917], [6.911, 4.631, 1.841], [8.915, 9.325, 5.069], [0.822, 8.435, 6.004], [6.396, 10.016, 10.666], [8.704, 10.235, 2.196], [1.076, 6.33, 4.517], [3.503, 7.636, 6.18], [5.157, 5.313, 7.246]], "Sn": [[0.215, 5.893, 0.091], [10.444, 8.263, 7.805], [5.155, 5.531, 2.449], [7.273, 9.605, 6.181], [4.804, 0.666, 6.82], [2.179, 0.622, 2.111], [7.504, 2.962, 2.848], [2.944, 7.995, 9.855], [2.002, 1.842, 5.505], [10.205, 7.609, 4.663], [5.552, 5.558, 9.516], [5.106, 0.81, 3.248], [2.088, 6.227, 6.299], [8.23, 6.383, 1.807], [1.532, 0.547, 9.346], [8.176, 2.592, 6.083], [10.279, 9.367, 1.254], [3.005, 3.366, 0.264], [5.024, 3.938, 5.68], [9.257, 0.627, 8.451], [8.55, 5.649, 8.016], [2.211, 4.942, 3.415], [9.71, 0.083, 3.996], [5.329, 7.349, 7.04], [0.546, 3.4, 8.32], [5.885, 8.537, 1.34], [10.648, 3.063, 2.451], [7.841, 0.572, 0.655]], "Zn": [[6.149, 2.665, 8.832], [8.607, 3.49, 10.402], [2.626, 9.108, 7.212]]}}, "structure_relaxed_by_dft": {"cubic_cell_side_angstrom": 10.73, "positions_angstrom": {"Mg": [[1.792, 9.714, 4.719], [7.697, 8.616, 9.533], [2.769, 8.02, 2.03], [7.488, 6.038, 4.929], [4.513, 0.178, 10.319]], "O": [[4.617, 3.823, 9.882], [5.845, 5.179, 4.38], [3.68, 4.078, 2.082], [8.109, 4.651, 6.276], [9.237, 5.04, 0.73], [5.2, 1.028, 8.673], [2.999, 10.622, 6.154], [1.228, 10.209, 0.481], [8.864, 6.562, 3.69], [10.051, 7.411, 1.28], [3.199, 4.807, 5.213], [1.675, 1.917, 7.56], [8.317, 1.527, 4.341], [3.442, 6.51, 2.984], [9.124, 3.843, 3.588], [9.515, 6.892, 6.564], [3.002, 9.846, 9.008], [6.29, 2.727, 6.772], [0.784, 4.903, 1.962], [6.537, 1.532, 1.821], [9.797, 7.004, 9.268], [7.177, 4.39, 9.224], [0.145, 0.976, 2.63], [0.06, 9.061, 3.333], [4.059, 0.93, 1.441], [4.351, 7.1, 8.845], [5.6, 9.361, 7.399], [3.117, 1.314, 3.832], [8.576, 9.226, 7.884], [0.983, 4.839, 7.065], [3.976, 8.842, 0.616], [6.777, 7.657, 5.729], [7.5, 7.673, 0.454], [2.993, 1.626, 10.005], [1.562, 2.45, 1.346], [1.532, 4.426, 9.96], [6.949, 6.912, 8.499], [0.244, 10.177, 8.214], [0.538, 0.481, 5.22], [3.847, 2.386, 6.197], [1.654, 7.54, 8.229], [5.045, 6.349, 0.557], [9.757, 4.432, 9.048], [5.729, 9.706, 2.881], [5.85, 0.13, 5.206], [9.755, 2.363, 7.235], [8.943, 2.373, 1.322], [5.771, 2.652, 3.985], [6.44, 7.101, 2.717], [1.786, 7.149, 0.445], [10.67, 1.764, 9.589], [7.866, 1.678, 9.64], [9.163, 10.087, 10.337], [2.543, 9.618, 2.98], [1.2, 3.26, 4.147], [7.922, 0.676, 6.906], [6.895, 4.62, 1.832], [8.903, 9.307, 5.057], [0.818, 8.457, 5.995], [6.392, 10.004, 10.66], [8.684, 10.209, 2.197], [1.089, 6.322, 4.531], [3.503, 7.614, 6.161], [5.134, 5.301, 7.24]], "Sn": [[0.21, 5.887, 0.086], [10.43, 8.256, 7.783], [5.148, 5.526, 2.454], [7.266, 9.593, 6.174], [4.792, 0.645, 6.822], [2.178, 0.632, 2.09], [7.489, 2.966, 2.848], [2.931, 7.998, 9.834], [2.006, 1.843, 5.5], [10.203, 7.594, 4.656], [5.547, 5.56, 9.512], [5.094, 0.806, 3.251], [2.111, 6.189, 6.303], [8.218, 6.381, 1.803], [1.537, 0.551, 9.312], [8.171, 2.591, 6.074], [10.276, 9.365, 1.256], [3.007, 3.362, 0.266], [5.026, 3.923, 5.678], [9.244, 0.63, 8.453], [8.539, 5.648, 8.005], [2.204, 4.939, 3.409], [9.698, 0.08, 3.994], [5.323, 7.339, 7.028], [0.543, 3.388, 8.32], [5.872, 8.521, 1.334], [10.632, 3.062, 2.456], [7.831, 0.572, 0.66]], "Zn": [[6.134, 2.668, 8.834], [8.591, 3.486, 10.394], [2.606, 9.081, 7.178]]}}, "run_times": ["r²SCAN response to a field in our DFT code, 4 runs (100 to 102 atoms): 26 to 33 s each on one H100."]}